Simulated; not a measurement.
{"formula": "LaYRhPt", "space_group": "Amm2", "property": "Bader charges", "method": {"name": "r²SCAN, with Bader's analysis of the density", "program": "our DFT code", "known_error": "In our tests on over 100 crystals, our DFT code's and VASP's mean charges of an element differed by 0.01 e in the median, and by about 0.3 e at most, in perchlorates, where our DFT code's match a calculation with all the electrons."}, "notes": ["A Bader charge is not an oxidation state: in a salt it's usually smaller, and in an alloy it also counts how the atoms share the space.", "Our own script averages the atoms' charges, and gives any maximum of the density on a bond between two like atoms of a non-metal or metalloid to those atoms.", "Electrons between the atoms, as in an electride, count as an atom's unless the density has a maximum there.", "The values leave out spin–orbit coupling."], "structure": {"cell": {"a": 4.452, "b": 3.897, "c": 10.596}, "sites": [["La", "2a", 0, 0, 0], ["Y", "2b", 0.5, 0, 0.2829], ["Rh", "2a", 0, 0, 0.7446], ["Pt", "2b", 0.5, 0, 0.5662]], "relaxed_in": "r²SCAN", "starting_structure": "a calculated one from the Alexandria database"}, "values": {"mean_charges_e": {"La": 1.39, "Y": 1.66, "Rh": -1.42, "Pt": -1.63}, "mean_basin_volumes_Å3": {"La": 21.2, "Y": 15.9, "Rh": 26.6, "Pt": 28.2}}, "ground_state": {"method": "r²SCAN", "program": "our DFT code", "energy_above_hull_meV_per_atom": 34, "magnetic_order": "none"}, "run_times": {"this_property": ["Our DFT code, r²SCAN single point with Bader charges (4 atoms, 2,352 k-points): 53 s on 4 vCPUs (AMD EPYC)."]}}